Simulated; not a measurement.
{"formula": "Tl2HfBr2Cl4", "space_group": "C2/m", "property": "Bader charges", "method": {"name": "r²SCAN+rVV10, with Bader's analysis of the density", "program": "our DFT code", "known_error": "In our tests on over 100 crystals, our DFT code's and VASP's mean charges of an element differed by 0.01 e in the median, and by about 0.3 e at most, in perchlorates, where our DFT code's match a calculation with all the electrons."}, "notes": ["A Bader charge is not an oxidation state: in a salt it's usually smaller, and in an alloy it also counts how the atoms share the space.", "Our own script averages the atoms' charges, and gives any maximum of the density on a bond between two like atoms of a non-metal or metalloid to those atoms.", "The values leave out spin–orbit coupling.", "The remaining notes are on the crystal's structure and ground state.", "The gap of a halide in r²SCAN+rVV10 is typically 25 to 35% too narrow, by our tests."], "values": {"mean_charges_e": {"Tl": 0.78, "Hf": 2.43, "Br": -0.63, "Cl": -0.69}, "mean_basin_volumes_Å3": {"Tl": 30.9, "Hf": 11.6, "Br": 33.5, "Cl": 29.1}}, "structure": {"cell": {"a": 12.6, "b": 7.009, "c": 7.064, "beta": 124.54}, "sites": [["Tl", "4i", 0.2475, 0, 0.7689], ["Hf", "2a", 0, 0, 0], ["Br", "4i", 0.2508, 0, 0.2951], ["Cl", "8j", 0.0201, 0.2452, 0.7773]], "relaxed_in": "r²SCAN+rVV10", "starting_structure": "a calculated one from the Alexandria database"}, "ground_state": {"method": "r²SCAN+rVV10", "program": "our DFT code", "energy_above_hull_meV_per_atom": 2, "magnetic_order": "none"}, "run_times": {"this_property": ["Our DFT code, r²SCAN+rVV10 single point with Bader charges (9 atoms, 144 k-points): 44 s on 4 vCPUs (Intel Xeon)."]}}